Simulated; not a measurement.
{"formula": "Cu2Mn(AsO4)2", "space_group": "P-1", "property": "refractive index and optical absorption", "method": {"name": "r²SCAN+U by independent particles, moved to HSE06's gap, without excitons, local fields, phonons or spin–orbit coupling", "program": "dft", "known_error": "We have no test on magnets, and in our tests on 54 other crystals with direct gaps over 1.2 eV, it missed the refractive index measured below the gap by 3% on average."}, "notes": ["The onsets share the error of HSE06's gap. In our tests on 44 magnetic insulators of 3d metals, HSE06 missed the measured gap, mostly an edge of absorption, by 0.7 eV on average, and was usually too wide.", "The remaining notes are on the crystal's structure and ground state.", "r²SCAN binds monovalent Cu in oxides too weakly against divalent Cu and the metal, by about 0.1 eV for each Cu atom in our test against measurement. So it makes Cu₂O unstable against CuO and Cu, though the real one is stable.", "r²SCAN+U can choose the wrong magnetic order, or give one to a crystal that really has none."], "caution": "Some of these results are doubtful; see the notes after them.", "structure": {"cell": {"a": 5.432, "b": 5.225, "c": 6.318, "alpha": 77.08, "beta": 90.7, "gamma": 64.61}, "sites": [["Cu", "2i", 0.2898, 0.2472, 0.2964], ["Mn", "1a", 0, 0, 0], ["As", "2i", 0.3356, 0.4037, 0.778], ["O", "2i", 0.0943, 0.7528, 0.7043], ["O", "2i", 0.2492, 0.2195, 0.0018], ["O", "2i", 0.3475, 0.6118, 0.1784], ["O", "2i", 0.3592, 0.1948, 0.6022]], "relaxed_in": "r²SCAN+U (U = 1.7 eV on Mn)", "starting_structure": "a calculated one from the Open Quantum Materials Database"}, "values": {"refractive_index_at_long_wavelengths": 1.97, "electronic_permittivity": 3.88, "refractive_index_at_589_nm": 2.1, "refractive_index_at_589_nm_by_polarisation": {"at 41° from a": 2.04, "at 17° from b": 2.09, "at 47° from c": 2.17}, "birefringence_at_long_wavelengths": 0.083, "birefringence_at_589_nm": 0.127, "abbe_number": 5.3, "onset_of_direct_absorption_at_1_per_μm_eV": 2.76, "onset_above_band_gap_eV": 0.0, "onset_of_direct_absorption_at_10_per_μm_eV": 2.8, "direct_absorption_at_589_nm_per_μm": 0, "efficiency_of_an_ideal_solar_cell_0.5_μm_thick_by_direct_absorption_percent": 7.5}, "ground_state": {"method": "r²SCAN+U", "program": "dft", "energy_above_hull_meV_per_atom": 32, "magnetic_order": "antiferromagnetic"}, "notes_on_the_results": {"notes": ["Every transition is moved up by 1.68 eV, which makes the least direct gap 2.76 eV, as in HSE06. That is also its band gap.", "The transition across r²SCAN+U's least direct gap is weak: its Kane energy 2|p|²/m is 0.25 eV, as a mean over polarisations. No transition at that point up to 3.0 eV higher has a mean Kane energy of 1 eV. But absorption is strong just above that gap, so the transition across the least direct gap doesn't describe the edge.", "Some polarisation reaches 1 per μm at 2.76 eV, and at 2.85 eV all of them do, a spread of 0.08 eV. The first polarisation lies at 45° from a and the last at 43° from c, 89° apart.", "Up to 10 eV, the mean ε₂, smoothed, has peaks of 3.7 at 2.9 eV, 2.1 at 3.9 eV and 2.2 at 7.1 eV.", "Sunlight (AM1.5G) offers 3.4 mA/cm² above the band gap of 2.76 eV, of which a film 500 nm thick on a mirror, with no reflection at its front, absorbs 3.3. With only the radiative loss of a perfect absorber with that gap, a film's efficiency would be 7.5%. That is as uncertain as the absorption near the edge.", "The shift exceeds the gap that it corrects, so the strength of the absorption near the edge is uncertain. Where that absorption is strong, the index is uncertain too, even at long wavelengths. In a magnet one shift for all transitions is crude, and those within an ion's own shell, which colour many such crystals, are missing.", "The remaining notes are on the crystal's structure and ground state.", "The crystal's relaxation moved far from the starting structure.", "Another structure of this formula, one from OQMD in space group P1, lies 6 meV per atom below the crystal.", "The crystal has moments on Cu, which has no U, and in our tests on such compounds the gap in r²SCAN+U was typically a third of HSE06's."]}, "run_times": {"this_property": ["HSE06 single point with band energies (26 atoms, 24 k-points, bands at 5 k-points, spin-polarised): 60 s on 16 vCPUs (AMD EPYC).", "r²SCAN+U single point with independent-particle optics, 2 runs (26 atoms, 140 k-points, spin-polarised): 69 s (1 k-point for the optics, 43 empty bands) and 43 min (81 empty bands) on 16 vCPUs (AMD EPYC).", "Together these used 12 vCPU-hours."]}}